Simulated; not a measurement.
{"formula": "In2W3O12", "space_group": "Pbcn", "property": "effective masses", "method": {"name": "r²SCAN without spin–orbit coupling or phonons, as the bare bands' conductivity masses, averaged over each edge's carriers at 300 K", "program": "The DFT code and BoltzTraP2 26.3.1"}, "notes": ["A carrier's mass is the harmonic mean over directions.", "The distance to the next band is the least at one k-point, among the states within 0.1 eV of the edge.", "A density-of-states mass gives the effective density of states at 300 K, and can lie under the conductivity mass where a band isn't parabolic.", "Spin–orbit coupling on its heavy atoms can change the masses markedly.", "Coordinates of k are in the reciprocal axes of the conventional cell.", "The remaining notes are on the crystal's structure and ground state.", "In a wide-gap oxide of Ti, V, Nb, Ta, Mo or W, the gap in r²SCAN is typically 0 to 15% below the measured edge of absorption, by our tests."], "caution": "Some of these results are doubtful; see the notes after them.", "structure": {"cell": {"a": 13.412, "b": 9.7, "c": 9.796}, "sites": [["In", "8d", 0.1191, 0.2508, 0.0362], ["W", "4c", 0, 0.5243, 0.25], ["W", "8d", 0.1453, 0.1012, 0.3791], ["O", "8d", 0.0282, 0.175, 0.4184], ["O", "8d", 0.0574, 0.3718, 0.876], ["O", "8d", 0.0924, 0.4181, 0.1742], ["O", "8d", 0.1402, 0.0798, 0.9039], ["O", "8d", 0.1736, 0.1334, 0.2049], ["O", "8d", 0.2372, 0.1749, 0.4866]], "relaxed_in": "r²SCAN", "starting_structure": "a calculated one from the Materials Project"}, "values": {"electron_mass_mₑ": 7.4, "electron_masses_by_direction_mₑ": {"along c": 6.8, "along a": 7.1, "along b": 8.3}, "electron_density_of_states_mass_mₑ": 7.7, "effective_density_of_conduction_states_at_300_K_per_cm3": 5.4e+20, "conduction_bottom_at": "near k = (0, 0.42, 0)", "distance_to_the_next_conduction_band_eV": 0.0, "hole_mass_mₑ": 8.9, "hole_masses_by_direction_mₑ": {"along b": 7.5, "along c": 9.2, "along a": 11}, "hole_density_of_states_mass_mₑ": 6.1, "effective_density_of_valence_states_at_300_K_per_cm3": 3.8e+20, "valence_top_at": "Γ", "distance_to_the_next_valence_band_eV": 0.0}, "ground_state": {"method": "r²SCAN", "program": "dft", "energy_above_hull_meV_per_atom": 9, "magnetic_order": "none"}, "notes_on_the_results": {"on_the_method": {"known_error": "We have no test on bands as narrow as its electrons' and holes', whose masses depend strongly on the functional, and whose real carriers often hop as small polarons."}}, "run_times": {"this_property": ["r²SCAN single point with band energies, 8 runs (68 atoms, 8 k-points): from 15 s (bands at 1 k-point) to 2.8 min (bands at 160 k-points) on 16 vCPUs (AMD EPYC), summing to 15 min.", "BoltzTraP2, band interpolation and Boltzmann transport (68 atoms, 38 bands, 195 irreducible k-points): 5 s on 4 vCPUs (Intel Xeon).", "Together these used 3.9 vCPU-hours."]}}